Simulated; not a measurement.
{"formula": "BaLaZn4", "space_group": "Imm2", "property": "electric field gradients and quadrupole couplings", "method": {"name": "r²SCAN", "program": "dft", "known_error": "In our tests on 74 crystals, 83 quadrupole couplings of various elements lay typically 10% from the measured ones, and within 25% four times in five, though small ones can be far off."}, "notes": ["The gradients are for atoms at rest. Vzz is the tensor's principal value of largest size. A coupling is the size of eQVzz/h, for the isotope's tabulated quadrupole moment Q (Stone, IAEA, INDC(NDS)-0833, 2021). A site's number counts its element's sites in the structure's order."], "caution": "Some of these results are doubtful; see the notes after them.", "values": {"sites": {"Ba": {"Vzz_1e21_V_per_m2": -5.25, "asymmetry": 0.03, "isotope": "137Ba", "quadrupole_coupling_size_MHz": 30.0, "highest_NQR_line_MHz": 15.0}, "La": {"Vzz_1e21_V_per_m2": -6.6, "asymmetry": 0.79, "Vzz_axis": "along a", "isotope": "139La", "quadrupole_coupling_size_MHz": 32.9, "highest_NQR_line_MHz": 6.58}, "Zn1": {"Vzz_1e21_V_per_m2": 1.89, "asymmetry": 0.1, "isotope": "67Zn", "quadrupole_coupling_size_MHz": 5.57, "highest_NQR_line_MHz": 1.67}, "Zn2": {"Vzz_1e21_V_per_m2": 7.98, "asymmetry": 0.1, "isotope": "67Zn", "quadrupole_coupling_size_MHz": 23.5, "highest_NQR_line_MHz": 7.05}}}, "structure": {"cell": {"a": 4.657, "b": 7.965, "c": 7.842}, "sites": [["Ba", "2a", 0, 0, 0], ["La", "2b", 0, 0.5, 0.0742], ["Zn", "4d", 0, 0.1778, 0.377], ["Zn", "4d", 0, 0.29, 0.7113]], "relaxed_in": "r²SCAN", "starting_structure": "a calculated one from the Open Quantum Materials Database"}, "ground_state": {"method": "r²SCAN", "program": "dft", "energy_above_hull_meV_per_atom": 50, "magnetic_order": "none"}, "notes_on_the_results": {"notes": ["At Ba, Zn1 and Zn2, a coarser mesh of k-points may change the gradient by up to a quarter, or by 0.04 × 10²¹ V/m² where it is small.", "The remaining notes are on the crystal's structure and ground state.", "Another structure of this formula, one built by analogy with a form of LaScZn₄, in space group P6/mmm, lies 46 meV per atom below the crystal."]}, "run_times": {"this_property": ["r²SCAN single point with electric field gradients (6 atoms, 2,916 k-points): 39 s on 16 vCPUs (Intel Xeon).", "r²SCAN single point with electric field gradients (6 atoms, 1,296 k-points): 68 s on 4 vCPUs (Intel Xeon).", "Together these used 15 vCPU-minutes."]}}